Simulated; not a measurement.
{"formula": "Rh2ZrGa", "space_group": "I4/mmm", "property": "orbital make-up of the electronic states", "method": {"name": "r²SCAN, with Löwdin's projections of the states", "program": "our DFT code", "known_error": "In our tests on 61 crystals, our DFT code and VASP agreed within 0.05 eV on a centre and 1 point on a share nine times in ten, but another choice of orbitals often changes a share by 10 to 60% of itself, and typically moves a centre by 0.1 eV, or by 0.3 for an early metal's d and 0.7 for a metal's p."}, "notes": ["Our DFT code projects the states on free atoms' orbitals, made orthogonal by Löwdin's method, and our own script averages over energy, so counts and shares are approximate.", "A shell's centre is the mean energy of the middle 80% of its filled states, over all its element's atoms, and its marks are the means around their 10% and 90% points. Its count includes its share of the bonds, so a formally empty shell has one too.", "Energies are from the Fermi level, and states are counted down to −12 eV, or −17 for Zr 4d, Ga 4s and Ga 4p. A shell may have gaps between its marks, so its centre is a mean and needn't be a level. Weight in a distant band can pull a mark far out, and the centre too.", "Densities of states are of both spins, and are converged to about 5%, except beside narrow peaks and in dips. Those at the Fermi level are averaged over about 0.1 eV, so beside a steep edge they take in its tail.", "The rest of the states lies in shells that aren't named, such as most elements' outer s, or in no orbital, as between the atoms. Most metals' empty p shells aren't projected on, so their neighbours' counts and shares take in part of that weight."], "values": {"filled_shells": {"Rh 4d": {"electrons_per_atom": 8.3, "centre_eV": -3.0, "lower_mark_eV": -4.7, "upper_mark_eV": -1.5}, "Zr 4d": {"electrons_per_atom": 2.9, "centre_eV": -3.25, "lower_mark_eV": -5.9, "upper_mark_eV": -0.9}, "Ga 4s": {"electrons_per_atom": 1.2, "centre_eV": -7.32, "lower_mark_eV": -8.6, "upper_mark_eV": -1.9}, "Ga 4p": {"electrons_per_atom": 2.3, "centre_eV": -3.62, "lower_mark_eV": -5.4, "upper_mark_eV": -0.9}}, "states_at_the_fermi_level_per_eV_per_atom": 0.26, "mean_states_per_eV_per_atom_in_ranges_from_the_fermi_level": {"−1.5 to 0 eV": 0.44, "−0.3 to 0 eV": 0.26, "0 to 0.3 eV": 0.29, "0 to 1.5 eV": 0.54}, "shares_at_the_fermi_level_percent": {"Rh 4d": 42, "Zr 4d": 27, "Ga 4p": 21, "Ga 4s": 1, "the rest": 8}, "states_at_the_fermi_level_per_eV_per_atom_of_its_element": {"Rh 4d": 0.21, "Zr 4d": 0.28, "Ga 4s": 0.015, "Ga 4p": 0.22}}, "structure": {"cell": {"a": 4.222, "c": 6.96}, "sites": [["Rh", "4d", 0, 0.5, 0.25], ["Zr", "2a", 0, 0, 0], ["Ga", "2b", 0, 0, 0.5]], "relaxed_in": "r²SCAN", "starting_structure": "a calculated one from the Open Quantum Materials Database"}, "ground_state": {"method": "r²SCAN", "program": "our DFT code", "energy_above_hull_meV_per_atom": 0, "magnetic_order": "none"}, "notes_on_the_results": {"notes": ["Within 1.5 eV of the Fermi level the density of states, per eV and atom and averaged over about 0.1 eV, is highest (1.24) at +1.00 eV. It stays above half of that from +0.83 to +1.18 eV. Within 1.5 eV of the Fermi level it is lowest (0.26) at −0.05 eV."]}, "run_times": {"this_property": ["Our DFT code, r²SCAN single point with density of states (4 atoms, 10×10×10 k-mesh, 19×19×19 k-mesh for the density of states): 28 s on 4 vCPUs (AMD EPYC)."]}}